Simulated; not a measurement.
{"material": "amorphous Sb₂₅As₅Te₄₅Se₂₅", "nominal_atomic_percent": {"As": 5.0, "Sb": 25.0, "Se": 25.0, "Te": 45.0}, "how_its_cells_were_made": "A learned potential (a NEP) cooled 6 melts of about 100 atoms (starting temperature 1200 K) at 0.7 K/ps, under 0.3 GPa, and another, PET-MAD, annealed them. VASP, in r²SCAN+rVV10 without spin, then relaxed each glass's atoms and volume at 0 K. The melts were cooled under a load, which was chosen to bring six trial glasses near their measured densities. So fast a quench leaves more disorder than a real glass has, and the composition may really crystallise or unmix.", "cell": "Number 2 of 6. One cell's values scatter about the glass's.", "atoms_in_the_cell": {"As": 5, "Sb": 25, "Se": 25, "Te": 45}, "structure": {"method": "A learned potential's quench, last relaxed in r²SCAN+rVV10 by our DFT code.", "cubic_cell_side_angstrom": 14.93, "positions_angstrom": {"As": [[9.48, 1.14, 10.48], [3.15, 10.28, 7.14], [12.74, 1.58, 1.6], [6.09, 9.08, 8.37], [5.84, 6.36, 11.41]], "Sb": [[8.58, 11.09, 0.26], [14.21, 14.26, 7.94], [14.65, 10.58, 7.09], [6.24, 14.49, 11.31], [2.13, 7.31, 13.02], [5.22, 2.44, 8.43], [14.05, 7.81, 3.81], [12.8, 12.23, 3.02], [11.6, 6.61, 14.41], [1.31, 2.79, 6.93], [12.6, 2.96, 9.22], [2.29, 13.05, 11.39], [5.07, 8.33, 0.8], [10.44, 6.6, 5.53], [13.19, 8.11, 11.01], [4.01, 13.78, 8.11], [2.19, 5.59, 2.16], [12.49, 13.91, 11.88], [9.1, 2.27, 3.13], [0.32, 13.05, 14.5], [7.79, 9.21, 4.14], [2.09, 1.67, 0.59], [12.48, 2.23, 5.48], [13.19, 9.97, 14.83], [10.09, 5.64, 10.95]], "Se": [[11.7, 0.89, 7.98], [11.84, 6.45, 3.38], [4.53, 8.36, 6.67], [8.0, 6.66, 4.56], [11.29, 8.68, 12.73], [3.62, 1.37, 6.64], [11.51, 9.92, 2.95], [7.62, 10.1, 6.86], [7.58, 1.99, 11.7], [14.89, 14.87, 12.55], [10.28, 9.82, 4.95], [1.63, 10.06, 5.31], [2.97, 13.34, 13.86], [1.4, 9.05, 9.01], [13.91, 7.36, 0.38], [13.46, 4.19, 6.99], [11.45, 1.44, 11.97], [2.5, 8.73, 0.25], [1.52, 12.73, 8.24], [9.93, 3.69, 9.26], [11.42, 7.04, 9.23], [13.12, 12.3, 5.59], [11.12, 0.53, 3.17], [0.92, 5.94, 4.45], [14.81, 10.94, 1.91]], "Te": [[9.0, 13.22, 4.84], [9.29, 13.3, 11.31], [0.1, 10.35, 12.71], [7.58, 7.43, 13.12], [13.26, 8.12, 6.53], [4.49, 9.73, 3.25], [0.11, 3.63, 0.02], [0.81, 6.79, 8.04], [7.73, 10.04, 12.15], [0.13, 0.51, 5.52], [3.57, 0.64, 10.69], [4.77, 11.88, 10.26], [0.91, 3.77, 12.23], [11.99, 13.1, 14.49], [3.62, 3.28, 12.45], [6.56, 3.86, 6.35], [0.6, 14.7, 1.96], [12.61, 10.68, 9.83], [2.82, 2.92, 3.05], [9.16, 12.48, 8.68], [3.99, 5.51, 14.16], [7.07, 6.69, 9.07], [9.42, 2.84, 14.07], [5.78, 0.88, 0.12], [7.46, 12.68, 2.57], [8.28, 14.89, 0.8], [11.26, 3.73, 1.14], [8.48, 8.53, 1.37], [9.89, 3.7, 5.56], [4.13, 8.31, 11.2], [13.97, 3.34, 3.15], [0.48, 1.52, 9.37], [5.6, 3.29, 1.57], [12.61, 5.04, 12.28], [4.97, 12.25, 5.73], [10.11, 9.84, 8.97], [7.79, 4.77, 0.23], [6.01, 11.31, 14.01], [3.09, 5.04, 8.7], [3.12, 13.56, 4.05], [4.93, 6.23, 2.9], [3.84, 12.04, 1.84], [6.89, 0.09, 8.52], [7.52, 0.63, 4.97], [4.1, 5.14, 6.05]]}}, "density": {"method": "The volume that VASP's r²SCAN+rVV10 gave after the learned potential's quench.", "known_error": "It was about 4% under the measured density in 32 chalcogenide glasses and films.", "g_per_cm3": 5.56}, "thermal_conductivity": {"method": "Calculated by the harmonic theory of Allen and Feldman, in r²SCAN+rVV10 without spin, by our plane-wave PAW DFT code. That relaxed the cell's atoms again at its volume, to 0.003 eV/Å, and found its force constants by perturbation theory, at 300 eV and Γ. They were interpolated to 4×4×4 wavevectors. The long-ranged forces of the Born charges are left out in this cell, where the filled and empty levels at that k-point, which may be a defect's, lie within 0.5 eV, and the levels there are smeared by 0.05 eV. A mode's diffusivity sums its couplings to the others by the heat flux, and we gave that sum's delta function a Gaussian's standard deviation of 0.28 meV, which is four spacings of the lower half of the modes. The modes have Bose–Einstein statistics, and the structure is frozen at every temperature. Anharmonicity, the long free paths of sound waves, any electrons' heat and a film's interfaces are left out.", "known_error": "It usually reads low, and it failed its check on changes. For about 35 chalcogenide glasses and films at room temperature, it gave a median of about 0.75 of the measured value, and 0.6 to 1.15 for eight in ten. Most bulk selenides read about 0.7, as did Ge₂Sb₂Te₅, the best-measured film, while one laboratory's films and two Te-rich glasses mostly read high. It followed the changes among bulk Ge–Ga–Se glasses, but among like tellurides it did worse than assuming none. Other temperatures are unchecked, and many such glasses soften or crystallise below 600 K.", "at_300_k_w_per_m_k": 0.157, "along_x_y_and_z_at_300_k_w_per_m_k": [0.161, 0.16, 0.149], "by_temperature_w_per_m_k": {"100 K": 0.146, "150 K": 0.152, "200 K": 0.155, "250 K": 0.156, "300 K": 0.157, "400 K": 0.157, "500 K": 0.158, "600 K": 0.158}}, "run_times": ["r²SCAN+rVV10 relaxation, perturbation theory and Allen–Feldman sums in our DFT code (100 atoms): 3,240 s on 16 vCPUs (AMD EPYC)."]}